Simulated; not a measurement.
{"formula": "BaCaSnSb2", "space_group": "Cmc2_1", "property": "band gap under pressure", "method": {"name": "r²SCAN+rVV10, from cells of slightly less and more volume with the shape and atoms relaxed, at 0 K", "program": "dft", "known_error": "In our tests of r²SCAN on nine mostly stiff crystals without moments, the gap's dE/d ln V was on average 1.0 eV from the measured one and its dE/dP 7 meV per GPa, though a soft crystal's error per GPa can be many times that."}, "notes": ["The remaining notes are on the crystal's structure and ground state.", "The ground state's two gaps alone don't show whether spin–orbit coupling has inverted the bands.", "With spin–orbit coupling a gap in r²SCAN+rVV10 is usually too narrow, unless the bands are inverted, so it needn't be nearer the real one than the gap without."], "caution": "Some of these results are doubtful; see the notes after them.", "values": {"gap_slope_with_pressure_meV_per_GPa": -19.8, "gap_slope_with_log_volume_eV": 0.63, "least_direct_gap_slope_with_log_volume_eV": 0.58, "hydrostatic_bulk_modulus_GPa": 31.6}, "structure": {"cell": {"a": 4.923, "b": 20.054, "c": 7.078}, "sites": [["Ba", "4a", 0, 0.2084, 0], ["Ca", "4a", 0, 0.4261, 0.107], ["Sn", "4a", 0, 0.0443, 0.2737], ["Sb", "4a", 0, 0.1671, 0.5112], ["Sb", "4a", 0, 0.4176, 0.5556]], "relaxed_in": "r²SCAN+rVV10", "starting_structure": "a calculated one from the Open Quantum Materials Database"}, "ground_state": {"method": "r²SCAN+rVV10", "program": "dft", "energy_above_hull_meV_per_atom": 62, "band_gap_eV": 0.27, "band_gap_with_spin_orbit_eV": 0.11, "magnetic_order": "none"}, "notes_on_the_results": {"notes": ["With 1% less and more volume (steps of 0.01 in ln V), and the shape and atoms relaxed, the pressure changes by +0.32 and −0.31 GPa, which is a bulk modulus of 31.6 GPa. Each 1% of volume changes a by 0.13%, b by 0.35% and c by 0.53%.", "The r²SCAN+rVV10 gap changes by −6 meV when squeezed and by +6 meV when stretched, so dE/d ln V is 0.63 eV and dE/dP is −19.8 meV per GPa.", "The least direct gap changes by −6 meV when squeezed and by +6 meV when stretched, so its dE/d ln V is 0.58 eV and its dE/dP is −18.5 meV per GPa.", "A slope of under 1 eV in the volume is within the method's error, so even its sign is unsure.", "Spin–orbit coupling more than halves the gap in r²SCAN+rVV10, so these values, which leave it out, may be far off.", "The remaining notes are on the crystal's structure and ground state.", "In r²SCAN+rVV10, a gap as narrow as this crystal's is often half the real one, or less."]}, "run_times": {"this_property": ["r²SCAN+rVV10 relaxation in a fixed cell, 8 runs (10 atoms, 144 k-points): from 11 s (3 steps) to 37 s (4 steps) on 16 vCPUs, summing to 2.8 min.", "r²SCAN+rVV10 single point with band energies, 3 runs (10 atoms, 80 k-points): from 13 s (bands at 104 k-points) to 27 s (bands at 105 k-points) on 16 vCPUs, summing to 58 s.", "Together these used 59 vCPU-minutes."]}}